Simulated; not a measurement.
{"material": "amorphous Sc₀.₉Sn₀.₁O₁.₅₅ on monolayer WS₂", "family": "amorphous insulators on monolayer channels", "design": {"channel": "WS2", "host": "Sc", "guest": "Sn", "share": 0.1, "nitrogen": 0}, "what": "one periodic stack of amorphous Sc₀.₉Sn₀.₁O₁.₅₅ and monolayer WS₂, with two interfaces", "formula": "Sc42Sn5W12H8O77S24", "method": "A stack is periodic, with one perfect trigonal prismatic sheet of 12 formula units between the two faces of a film of the insulator. The film was melted and quenched alone by the learned potential PET-MAD, with every mass set to 25 u, and four hydrogens on each face, which extra anions balance (two H₂O in an oxide). Restraints kept it within 21 Å, the anions apart, and each hydrogen on an anion near its face. That potential, with D3's dispersion, laid the sheet on the film and set the stack's height. Then r²SCAN+rVV10 relaxed its atoms for up to about eight steps at Γ, and r²SCAN at one other k-point lined up the sheet and the film's middle by the potentials at their atoms. The insulator's edges are medians over 6 cells of the glass alone, which PET-MAD quenched and r²SCAN relaxed. They are from PBE0 with 1/ε∞ of exact exchange, in one snapshot of PET-MAD's zero-point and 300 K vibrations. The sheet is cut from the 2H crystal, as r²SCAN+rVV10 relaxes that. Its edges are the free sheet's in HSE06, each moved as spin–orbit coupling moves r²SCAN's. The code is our DFT code, but for the crystal, the spin–orbit shifts and the glass's ε∞, which are VASP's.", "check_against_measurements": {"summary": "This method failed its check, against 20 barriers for holes by photoemission on MoS₂ and WS₂ of one or more layers. A change of insulator was 1.31 eV off (root mean square), where 0.5 was allowed and predicting no change gives 1.28. The values were 1.0 eV off, and the worst, one each of TiO₂ and ZnO, 2.5 eV. Three changes of channel on silica were 0.95 eV off, against 0.57. Six conduction edges by internal photoemission were from 0.4 eV too low to 1.4 eV too high. These figures are from before hydrogen was tethered to the anions in the melt. The channel's gap, which the barrier for electrons subtracts, is unchecked, as are the density, the permittivity and the bonds.", "properties": {}}, "caveats": ["The barriers rest on the dipoles of the film's faces, which the potential and the assumed amount of hydrogen set, and the standard errors leave that out. The potential feels no long-range field, and nothing keeps a film unpolarised. So a stack's barriers are for the film's middle, between faces whose own can differ by 2 eV. An insulator that is grown on a sheet may meet it quite differently, and its screening of the sheet's gap isn't included.", "A stack has a gap if r²SCAN gives it over 0.3 eV at its one k-point. The others are averaged in, and the mean is unsound if they are the majority.", "By our own rule, a cell is partly crystallised if its cations' strongest Bragg peak is over half a perfect crystal's. Glassy ones have 0.15 to 0.4 of it, and some lie between.", "The hybrid's gaps of these glasses can miss those of real films by about 2 eV either way. Silica's is 9.9 eV against a measured 8.9 (Afanas'ev and Stesmans, 2000).", "The quick quench leaves defects in some films, such as molecules of water, or silicon with under four anions."], "this_stack": {"electron_barrier_ev": 1.167, "hole_barrier_ev": 2.159, "r2scan_gap_at_one_k_point_ev": 2.335}, "mean_of_all_stacks": {"electron_barrier_ev": 2.176, "hole_barrier_ev": 1.15, "percent_with_a_gap": 75.0}, "partly_crystallised": false, "strongest_bragg_peak_of_the_cations": 0.461, "closest_pair_across_without_hydrogen": {"atoms": "S–O", "angstrom": 3.01}, "hydrogens_on_no_anion": 0, "oxygens_with_two_or_more_hydrogens": 0, "quench_ps": 13.8, "structure_from_learned_potential": {"lattice_angstrom": [[10.97, 0.0, 0.0], [-5.485, 9.5, 0.0], [0.0, 0.0, 25.831]], "sites_fractional": [["W", 0.1669, 0.664, 0.0549], ["S", 0.8334, 0.3301, 0.993], ["S", 0.8342, 0.33, 0.1133], ["W", 0.3339, 0.9988, 0.0552], ["S", 0.0015, 0.6646, 0.9939], ["S", 0.9992, 0.6628, 0.1146], ["W", 0.1667, 0.1638, 0.0544], ["S", 0.8339, 0.8308, 0.9938], ["S", 0.8331, 0.8303, 0.1148], ["W", 0.3339, 0.4976, 0.0544], ["S", 0.0002, 0.1635, 0.9936], ["S", 0.0002, 0.165, 0.1145], ["W", 0.5012, 0.8309, 0.0551], ["S", 0.168, 0.4989, 0.994], ["S", 0.166, 0.4967, 0.1146], ["W", 0.5002, 0.3305, 0.0541], ["S", 0.1674, 0.9974, 0.9942], ["S", 0.1664, 0.9979, 0.1152], ["W", 0.6671, 0.6641, 0.0541], ["S", 0.3334, 0.3306, 0.9939], ["S", 0.3341, 0.3309, 0.1147], ["W", 0.8336, 0.997, 0.0544], ["S", 0.5004, 0.6647, 0.9942], ["S", 0.5006, 0.6638, 0.1151], ["W", 0.6669, 0.1635, 0.0538], ["S", 0.3339, 0.8322, 0.9956], ["S", 0.3338, 0.8311, 0.1154], ["W", 0.8335, 0.4968, 0.0536], ["S", 0.4999, 0.1633, 0.9939], ["S", 0.5025, 0.1661, 0.1149], ["W", 0.0001, 0.8308, 0.0546], ["S", 0.6665, 0.497, 0.9931], ["S", 0.6674, 0.4972, 0.1141], ["W", 0.0006, 0.3305, 0.0535], ["S", 0.6663, 0.9961, 0.9941], ["S", 0.6678, 0.9988, 0.115], ["O", 0.1143, 0.22, 0.7677], ["O", 0.958, 0.6446, 0.7454], ["O", 0.6978, 0.5713, 0.6059], ["O", 0.2238, 0.0945, 0.3308], ["O", 0.4047, 0.0564, 0.3864], ["Sc", 0.4061, 0.1745, 0.4727], ["Sc", 0.8462, 0.7626, 0.3251], ["Sc", 0.8022, 0.0636, 0.3632], ["Sc", 0.5579, 0.026, 0.4115], ["Sc", 0.6415, 0.1276, 0.8141], ["Sc", 0.4053, 0.7247, 0.3744], ["O", 0.9947, 0.6717, 0.643], ["Sn", 0.2352, 0.359, 0.4185], ["Sc", 0.2821, 0.4751, 0.6438], ["O", 0.6903, 0.6893, 0.5112], ["O", 0.992, 0.7419, 0.5212], ["Sc", 0.6267, 0.711, 0.5823], ["O", 0.673, 0.4989, 0.753], ["O", 0.4092, 0.8225, 0.4406], ["O", 0.3729, 0.6065, 0.7876], ["O", 0.5681, 0.0874, 0.5991], ["Sc", 0.4164, 0.2442, 0.3554], ["O", 0.2505, 0.7361, 0.3334], ["Sc", 0.3904, 0.6358, 0.4837], ["Sc", 0.5994, 0.4432, 0.8271], ["Sc", 0.8781, 0.4478, 0.7947], ["Sn", 0.6978, 0.199, 0.5377], ["Sc", 0.0451, 0.4926, 0.4827], ["Sc", 0.2925, 0.7106, 0.8251], ["O", 0.8146, 0.8848, 0.6074], ["O", 0.3543, 0.2058, 0.551], ["O", 0.2469, 0.7448, 0.7437], ["O", 0.7995, 0.4272, 0.2109], ["Sc", 0.8022, 0.5637, 0.5378], ["O", 0.2372, 0.6368, 0.6337], ["O", 0.7593, 0.0113, 0.4409], ["Sc", 0.1091, 0.669, 0.5787], ["O", 0.7677, 0.5243, 0.4627], ["O", 0.9002, 0.9623, 0.337], ["Sc", 0.0807, 0.9541, 0.5149], ["O", 0.2524, 0.9708, 0.4842], ["O", 0.3973, 0.0189, 0.2699], ["Sn", 0.2883, 0.4111, 0.7621], ["O", 0.589, 0.9072, 0.3563], ["O", 0.4656, 0.9415, 0.6848], ["O", 0.4634, 0.9119, 0.7924], ["O", 0.9354, 0.6735, 0.2853], ["O", 0.0502, 0.8186, 0.3702], ["Sc", 0.4401, 0.8443, 0.6149], ["O", 0.2077, 0.9689, 0.7946], ["O", 0.9396, 0.8799, 0.7919], ["O", 0.7243, 0.1876, 0.3779], ["Sn", 0.524, 0.3677, 0.6005], ["Sn", 0.0935, 0.0325, 0.7504], ["O", 0.1377, 0.302, 0.6082], ["Sc", 0.9802, 0.8528, 0.6514], ["O", 0.0534, 0.1222, 0.5267], ["O", 0.0786, 0.6032, 0.8296], ["Sc", 0.2428, 0.3138, 0.5401], ["O", 0.6401, 0.3463, 0.5439], ["O", 0.841, 0.2981, 0.4747], ["O", 0.0273, 0.2017, 0.3995], ["Sc", 0.733, 0.8194, 0.4497], ["O", 0.7889, 0.1146, 0.677], ["O", 0.42, 0.4805, 0.5868], ["O", 0.5563, 0.3186, 0.42], ["Sc", 0.7508, 0.9044, 0.6815], ["O", 0.5339, 0.6803, 0.4272], ["O", 0.8366, 0.6169, 0.8369], ["Sc", 0.0371, 0.629, 0.3413], ["O", 0.1524, 0.4398, 0.7125], ["O", 0.6122, 0.6338, 0.8388], ["Sc", 0.9392, 0.7137, 0.4385], ["O", 0.8338, 0.1357, 0.5525], ["Sc", 0.0757, 0.0325, 0.3837], ["O", 0.664, 0.8413, 0.7522], ["Sc", 0.2736, 0.9369, 0.3303], ["O", 0.9011, 0.4152, 0.7117], ["O", 0.6894, 0.3287, 0.8334], ["O", 0.5445, 0.7602, 0.6539], ["O", 0.8452, 0.4477, 0.3392], ["O", 0.0928, 0.9845, 0.5947], ["O", 0.7639, 0.6907, 0.3968], ["O", 0.5467, 0.3013, 0.2933], ["O", 0.9562, 0.9138, 0.4519], ["O", 0.6253, 0.0554, 0.8818], ["O", 0.2197, 0.6587, 0.5151], ["O", 0.4932, 0.7837, 0.5464], ["Sc", 0.2876, 0.0485, 0.6152], ["O", 0.2505, 0.5477, 0.4166], ["Sc", 0.0979, 0.6006, 0.699], ["Sc", 0.9483, 0.2555, 0.7242], ["O", 0.3933, 0.4412, 0.4812], ["O", 0.4089, 0.3358, 0.7929], ["Sc", 0.7493, 0.7243, 0.7739], ["O", 0.1241, 0.3606, 0.4891], ["O", 0.4037, 0.4494, 0.6983], ["O", 0.2473, 0.1813, 0.4336], ["O", 0.8495, 0.2435, 0.7887], ["O", 0.6512, 0.3536, 0.6615], ["O", 0.6665, 0.6071, 0.29], ["O", 0.8038, 0.7419, 0.6955], ["Sc", 0.9649, 0.1016, 0.5979], ["O", 0.9461, 0.4942, 0.5506], ["Sc", 0.4678, 0.7811, 0.7334], ["Sc", 0.3576, 0.8792, 0.5062], ["Sc", 0.7505, 0.4712, 0.277], ["O", 0.9749, 0.0315, 0.6884], ["O", 0.3867, 0.7429, 0.8897], ["Sc", 0.4997, 0.3267, 0.7205], ["Sc", 0.6282, 0.1519, 0.673], ["O", 0.4074, 0.4221, 0.3714], ["O", 0.3914, 0.2254, 0.6538], ["Sc", 0.7758, 0.3744, 0.4098], ["Sc", 0.3481, 0.9655, 0.7437], ["Sc", 0.8031, 0.5501, 0.6847], ["O", 0.9984, 0.5687, 0.4197], ["Sc", 0.9331, 0.1675, 0.4779], ["O", 0.5291, 0.1641, 0.7432], ["O", 0.1827, 0.9653, 0.6912], ["Sc", 0.5784, 0.5155, 0.4339], ["O", 0.5354, 0.0823, 0.4889], ["Sc", 0.042, 0.7606, 0.8048], ["O", 0.2859, 0.8774, 0.5831], ["H", 0.51, 0.2091, 0.2759], ["H", 0.4529, 0.979, 0.2581], ["H", 0.5713, 0.5597, 0.3029], ["H", 0.8822, 0.5008, 0.1944], ["H", 0.5598, 0.9567, 0.8882], ["H", 0.3677, 0.7386, 0.926], ["H", 0.8383, 0.6316, 0.8738], ["H", 0.5326, 0.6485, 0.8418]]}, "structure_after_r2scan": {"lattice_angstrom": [[10.97, 0.0, 0.0], [-5.485, 9.5, 0.0], [0.0, 0.0, 25.831]], "sites_fractional": [["W", 0.1905, 0.6505, 0.0474], ["S", 0.8569, 0.3163, 0.9856], ["S", 0.858, 0.3169, 0.1071], ["W", 0.358, 0.9857, 0.0478], ["S", 0.0246, 0.651, 0.9862], ["S", 0.0232, 0.6496, 0.1079], ["W", 0.1908, 0.1507, 0.047], ["S", 0.8581, 0.8174, 0.9863], ["S", 0.8576, 0.8171, 0.108], ["W", 0.3578, 0.4842, 0.0471], ["S", 0.0239, 0.15, 0.9861], ["S", 0.0244, 0.1513, 0.1077], ["W", 0.5249, 0.8176, 0.0477], ["S", 0.1913, 0.4846, 0.9862], ["S", 0.1904, 0.4834, 0.1077], ["W", 0.5244, 0.3174, 0.047], ["S", 0.1913, 0.9841, 0.9865], ["S", 0.1905, 0.9846, 0.1082], ["W", 0.6913, 0.6507, 0.0471], ["S", 0.3576, 0.3176, 0.9862], ["S", 0.3577, 0.3174, 0.1078], ["W", 0.8576, 0.9839, 0.0473], ["S", 0.5251, 0.6509, 0.9867], ["S", 0.5246, 0.6502, 0.1081], ["W", 0.6908, 0.1503, 0.0469], ["S", 0.3577, 0.8193, 0.9878], ["S", 0.3573, 0.8176, 0.1083], ["W", 0.8572, 0.4834, 0.0466], ["S", 0.5241, 0.1508, 0.9864], ["S", 0.5254, 0.152, 0.1082], ["W", 0.0244, 0.8173, 0.0473], ["S", 0.6905, 0.4841, 0.9858], ["S", 0.6911, 0.4839, 0.1075], ["W", 0.0241, 0.3172, 0.0465], ["S", 0.6912, 0.9832, 0.9867], ["S", 0.6914, 0.9846, 0.1082], ["O", 0.1034, 0.2251, 0.77], ["O", 0.9517, 0.6521, 0.7501], ["O", 0.6877, 0.5761, 0.6075], ["O", 0.2179, 0.0992, 0.3337], ["O", 0.3976, 0.063, 0.391], ["Sc", 0.397, 0.173, 0.4712], ["Sc", 0.8424, 0.7656, 0.3262], ["Sc", 0.7952, 0.069, 0.3635], ["Sc", 0.5524, 0.0276, 0.4137], ["Sc", 0.6337, 0.1374, 0.8165], ["Sc", 0.4001, 0.7269, 0.3756], ["O", 0.9873, 0.6768, 0.6463], ["Sn", 0.2273, 0.3629, 0.4201], ["Sc", 0.2718, 0.4774, 0.6447], ["O", 0.6869, 0.6991, 0.5128], ["O", 0.985, 0.7447, 0.5233], ["Sc", 0.6206, 0.7174, 0.5842], ["O", 0.6636, 0.5061, 0.7571], ["O", 0.4028, 0.8248, 0.4422], ["O", 0.362, 0.6114, 0.7835], ["O", 0.5627, 0.0887, 0.6005], ["Sc", 0.4132, 0.2504, 0.3552], ["O", 0.2464, 0.7427, 0.3369], ["Sc", 0.3846, 0.6407, 0.4853], ["Sc", 0.5858, 0.4496, 0.8313], ["Sc", 0.871, 0.4578, 0.8001], ["Sn", 0.6901, 0.2015, 0.5395], ["Sc", 0.0378, 0.4958, 0.4847], ["Sc", 0.291, 0.7149, 0.8269], ["O", 0.8075, 0.8887, 0.6106], ["O", 0.3476, 0.2068, 0.5525], ["O", 0.2392, 0.7516, 0.7464], ["O", 0.8002, 0.4123, 0.2151], ["Sc", 0.7941, 0.5679, 0.5402], ["O", 0.2307, 0.6431, 0.6361], ["O", 0.752, 0.0158, 0.4419], ["Sc", 0.1011, 0.672, 0.5812], ["O", 0.7591, 0.5274, 0.4653], ["O", 0.8918, 0.9636, 0.34], ["Sc", 0.0738, 0.9565, 0.5167], ["O", 0.2422, 0.9703, 0.4842], ["O", 0.3943, 0.0254, 0.2751], ["Sn", 0.2785, 0.4143, 0.7627], ["O", 0.5833, 0.9104, 0.3579], ["O", 0.4504, 0.9473, 0.6858], ["O", 0.4534, 0.9165, 0.7949], ["O", 0.9339, 0.6774, 0.2869], ["O", 0.0436, 0.8221, 0.3722], ["Sc", 0.4321, 0.8497, 0.6164], ["O", 0.1988, 0.9773, 0.797], ["O", 0.9304, 0.8873, 0.7936], ["O", 0.7161, 0.1914, 0.3798], ["Sn", 0.5174, 0.372, 0.603], ["Sn", 0.0845, 0.0391, 0.7524], ["O", 0.1321, 0.3036, 0.6089], ["Sc", 0.9708, 0.857, 0.6538], ["O", 0.0457, 0.1248, 0.5279], ["O", 0.0785, 0.6176, 0.8341], ["Sc", 0.238, 0.3154, 0.5408], ["O", 0.6361, 0.3504, 0.5477], ["O", 0.8327, 0.3008, 0.4768], ["O", 0.0192, 0.2059, 0.4006], ["Sc", 0.7275, 0.8243, 0.4496], ["O", 0.7748, 0.119, 0.6836], ["O", 0.4117, 0.4826, 0.5885], ["O", 0.5497, 0.3239, 0.4206], ["Sc", 0.7443, 0.9111, 0.6845], ["O", 0.5278, 0.6845, 0.4284], ["O", 0.8284, 0.6248, 0.8399], ["Sc", 0.032, 0.6318, 0.3436], ["O", 0.1421, 0.4423, 0.7132], ["O", 0.5986, 0.6394, 0.8426], ["Sc", 0.9314, 0.7164, 0.4406], ["O", 0.8276, 0.14, 0.5543], ["Sc", 0.0674, 0.0366, 0.3863], ["O", 0.6546, 0.8479, 0.7544], ["Sc", 0.2661, 0.9407, 0.3343], ["O", 0.8932, 0.4243, 0.7163], ["O", 0.6783, 0.3363, 0.8371], ["O", 0.5379, 0.7689, 0.6562], ["O", 0.8394, 0.4527, 0.3412], ["O", 0.0838, 0.9877, 0.5965], ["O", 0.7575, 0.6927, 0.3981], ["O", 0.5456, 0.3105, 0.2938], ["O", 0.9493, 0.917, 0.4535], ["O", 0.6183, 0.0521, 0.8825], ["O", 0.2122, 0.6605, 0.517], ["O", 0.4843, 0.7855, 0.5485], ["Sc", 0.279, 0.0506, 0.6169], ["O", 0.2438, 0.5515, 0.4181], ["Sc", 0.0907, 0.6071, 0.7023], ["Sc", 0.9368, 0.2632, 0.7284], ["O", 0.3876, 0.4468, 0.4825], ["O", 0.3986, 0.3405, 0.7947], ["Sc", 0.7372, 0.7313, 0.7781], ["O", 0.1171, 0.3634, 0.4904], ["O", 0.3904, 0.4438, 0.6985], ["O", 0.2361, 0.1853, 0.4371], ["O", 0.843, 0.2551, 0.7937], ["O", 0.6469, 0.3625, 0.6648], ["O", 0.6657, 0.6113, 0.2903], ["O", 0.7961, 0.7476, 0.6991], ["Sc", 0.9603, 0.1055, 0.5991], ["O", 0.9393, 0.4982, 0.5528], ["Sc", 0.4589, 0.7883, 0.7336], ["Sc", 0.3473, 0.8801, 0.5072], ["Sc", 0.7521, 0.4757, 0.2767], ["O", 0.9677, 0.0379, 0.69], ["O", 0.4121, 0.7149, 0.8825], ["Sc", 0.4932, 0.3323, 0.7236], ["Sc", 0.6153, 0.156, 0.675], ["O", 0.3974, 0.4237, 0.3726], ["O", 0.392, 0.2248, 0.6558], ["Sc", 0.7682, 0.3783, 0.4115], ["Sc", 0.3389, 0.971, 0.7466], ["Sc", 0.7973, 0.5567, 0.6901], ["O", 0.9908, 0.572, 0.422], ["Sc", 0.9258, 0.1709, 0.4795], ["O", 0.5224, 0.1692, 0.7465], ["O", 0.1732, 0.9709, 0.6935], ["Sc", 0.5719, 0.5201, 0.4346], ["O", 0.5278, 0.0849, 0.4908], ["Sc", 0.035, 0.7704, 0.8096], ["O", 0.2773, 0.8813, 0.5838], ["H", 0.5109, 0.2188, 0.2764], ["H", 0.4502, 0.9863, 0.2628], ["H", 0.5683, 0.5633, 0.3007], ["H", 0.8778, 0.4547, 0.1915], ["H", 0.5692, 0.95, 0.8833], ["H", 0.3978, 0.7142, 0.9193], ["H", 0.8261, 0.6399, 0.8768], ["H", 0.5297, 0.6662, 0.854]]}, "definitions": "The barrier for holes is the channel's valence edge less the insulator's, and that for electrons is the insulator's conduction edge less the channel's. By our own rule, the glass's valence edge passes over one filled level for every 20 anions, which in oxides usually puts it 0.2 to 0.7 eV under the highest, and with nitrogen can put it further. Its conduction edge passes over up to as many empty levels that are spread over fewer than ten atoms.", "run_times": ["r²SCAN and HSE06 on the channel in our DFT code, 2 runs (3 to 12 atoms): 22 to 28 s each on 16 vCPUs (AMD EPYC, Intel Xeon).", "melt, quench and vibrations of the glass with PET-MAD, 6 runs (107 atoms): 2,195 to 3,935 s each on 4 vCPUs (AMD EPYC).", "r²SCAN relaxation of the glass in our DFT code, 6 runs (107 atoms): 68 to 383 s each on 16 vCPUs (AMD EPYC).", "levels of the glass in our DFT code, once with HSE06 and twice with dielectric-dependent PBE0, 6 runs (107 atoms): 268 to 546 s each on 16 vCPUs (AMD EPYC, Intel Xeon).", "melt and quench of the film with PET-MAD, 16 runs (132 atoms): 838 to 2,862 s each on 4 vCPUs (AMD EPYC, Intel Xeon).", "relaxation of the sheet on the film with PET-MAD and D3, 16 runs (168 atoms): 431 to 943 s each on 4 vCPUs (AMD EPYC).", "r²SCAN+rVV10 relaxation of the stack in our DFT code, 16 runs (168 atoms): 78 to 245 s each on 16 vCPUs (AMD EPYC, Intel Xeon)."]}